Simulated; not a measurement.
{"film": "amorphous Ga–Zn oxide (Ga:Zn = 1:5)", "defect": "an oxygen vacancy", "method": "Plane-wave PAW DFT in VASP 6.6.1, with the potentials In_d, Ga_d_GW, Zn, O and H, at 450 eV, in a periodic amorphous cell of about 72 metal atoms, made self-consistent at the one k-point (¼, ¼, ¼). Each run begins with a rough one in PBEsol, which in a charged cell gives a BRMIX warning, as it starts from neutral atoms. Every run is a single point at a structure that r²SCAN relaxed in our DFT code, in a cell that a learned potential had quenched. A defect's structure is a minimum from a search about one site. It needn't be the lowest there, nor its charge the stable one. The cell has one defect for about 100 O, and a uniform background cancels any charge. Its O are matched to the perfect film's by the least movement, which also names any vacant site, and a distance from the defect is from the nearest of that site and its H. r²SCAN and LAK are meta-GGAs, and HSE06 is a screened hybrid. A quadrupole coupling, as NMR sees it, is C_Q = eQV_zz/h, where V_zz is the largest principal value in size of the electric field gradient at the nucleus, with the atoms at rest and no spin. η is that tensor's asymmetry, from 0 to 1, and near 1 the sign of C_Q means little. Q is 2.85783 for ²H, −25.58 for ¹⁷O, 772 for ¹¹⁵In, 107 for ⁷¹Ga and 122 for ⁶⁷Zn, in mb (Pyykkö, Mol. Phys. 116, 1328, 2018), the last good to 8%. The cores are frozen, so their polarisation is left out. The atoms described are any H, any hydroxyl's O, the nearest metal to any H on metal and, where electrons are trapped, the nearby metal or pair of metals whose spheres gain most s electrons in r²SCAN. Beside an H, those must also match the metals that hold the electrons in our DFT code. If that leaves no O or no metal, the most changed one is added, which is that within 4 Å whose 1s level the defect moves most, up or down. In, Ga and Zn count as bonded to O within 2.65, 2.35 and 2.5 Å, and to H within 2.45, 2.2 and 2.25, and H to O within 1.3.", "film's_making": "The film is modelled by 7 cubic, periodic and stoichiometric cells of 150 atoms, with no surface and no hydrogen of their own. A learned potential cooled each from a melt, at 30 K/ps from 1,900 to 700 K, at no pressure. Most compositions were cooled more slowly, but those like this one then tend to crystallise. 1 more of this film's cells was dropped for beginning to crystallise. r²SCAN relaxed the cells to zero pressure, though a cube keeps a shear stress of about 1 GPa, and aged them: it put a vacancy (neutral, and +2) or a proton at each O, or a hydride beside each metal atom, relaxed, undid that and relaxed again, and kept any form that was over 0.04 eV lower with no O–O or metal–metal bond. A wider search can still find lower ones. A sputtered or ALD film isn't made so, and its structure may differ.", "known_errors": "Against PySCF's r²SCAN with all electrons in 11 small molecules, the gradients at In, Ga and Zn were on average 10 to 12% too small with the usual potentials, and 2 to 4% with semicore ones, which free the next s and p shells. With either they were about 4% too small at O, and 3% too large at H. In four cells of amorphous InGaZnO₄, semicore potentials raised In's by 10%, Ga's by 9% and Zn's by 4%. No value here is corrected for that. In five defects' cells with the usual potentials, a cutoff of 600 eV or four k-points moved an element's in r²SCAN by under 1% on average. No larger cell was tried, and no second code has repeated a film.", "lab_check": "Against seven measured couplings of Zn, Ga and O in crystalline oxides and hydroxides, r²SCAN's median miss was 20%, which misses our bar of 15%, LAK's 20% and HSE06's 18%. r²SCAN's were 20 to 26% too small at three Ga, 43% at the one Zn, and up to 17% too large at three O. With semicore potentials, which we tried afterwards, its median miss was 18%. We found none at In or H, or in a film.", "series": "Quadrupole couplings: oxygen vacancies in amorphous Ga–Zn oxide (Ga:Zn = 1:5)", "cell": {"name": "cell 1, site 86", "atoms_with_no_defect": "Ga12 Zn60 O78", "side_Å": 12.43, "film's_density_g/cm³": 5.27}, "charge": "0", "metals_about_the_vacant_site_in_the_perfect_film": "Ga2Zn", "atoms_within_4_Å_of_the_defect_or_described_below,_by_their_numbers_in_this_cell,_xyz_in_Å": "the vacant site: 0.00 0.00 0.00; Ga 8: -1.30 0.03 -0.62; Ga 0: 0.18 0.76 1.38; Zn 54: 1.53 -0.18 -0.72; O 75: -2.58 -0.89 0.37; O 82: 2.59 -0.57 0.93; O 118: -2.09 1.63 -1.06; O 88: 0.36 -0.26 2.88; O 97: -1.78 -1.11 -2.07; O 95: -1.14 2.00 1.90; O 119: 1.61 1.98 1.55; O 127: 2.10 1.49 -1.56; O 143: 1.69 -1.87 -1.68; Zn 70: -0.06 -2.05 -2.56; Zn 43: 1.65 -1.65 2.44; O 79: 0.84 -3.01 1.32; Zn 62: 2.14 2.91 -0.14; Zn 22: -2.55 2.50 0.69; Zn 58: 1.85 -3.23 -0.22; Ga 2: -3.17 -1.03 2.04", "nuclei": [{"nucleus": "¹⁷O of atom 118", "is": "the most changed O within 4 Å", "neighbours_(and_how_many_O_each_metal_has)": "Ga at 1.84 Å (3 O), Zn at 1.98 Å (4 O), Zn at 2.01 Å (4 O), Zn at 2.26 Å (5 O)", "from_the_defect_Å": 2.86, "in_the_perfect_film": "Ga at 1.81 Å (4 O), Zn at 1.99 Å (4 O), Zn at 2.00 Å (4 O), Zn at 2.20 Å (5 O)", "moved_from_there_Å": 0.12, "in_the_perfect_film_in_r²SCAN": {"C_Q_MHz": 3.45, "η": 0.24}, "C_Q_MHz": {"r²SCAN": 3.55, "LAK": 3.26, "HSE06": 3.73}, "η": {"r²SCAN": 0.21, "LAK": 0.2, "HSE06": 0.24}}, {"nucleus": "⁷¹Ga of atom 8", "is": "a metal with a share of the trapped electrons", "neighbours": "O at 1.84, 1.86 and 1.91 Å; nearest metal Ga at 2.59 Å", "from_the_defect_Å": 1.44, "in_the_perfect_film": "O at 1.80, 1.81, 1.83 and 1.87 Å; nearest metal Zn at 2.82 Å", "moved_from_there_Å": 0.36, "s_electrons_gained_in_r²SCAN": 0.06, "in_the_perfect_film_in_r²SCAN": {"C_Q_MHz": 15.9, "η": 0.22}, "C_Q_MHz": {"r²SCAN": 15.6, "LAK": 16.3, "HSE06": 16.5}, "η": {"r²SCAN": 0.34, "LAK": 0.43, "HSE06": 0.37}}, {"nucleus": "⁷¹Ga of atom 0", "is": "a metal with a share of the trapped electrons", "neighbours": "O at 1.82, 1.88 and 1.89 Å; nearest metal Ga at 2.59 Å", "from_the_defect_Å": 1.58, "in_the_perfect_film": "O at 1.80, 1.82, 1.86 and 1.87 Å; nearest metal Zn at 2.72 Å", "moved_from_there_Å": 0.25, "s_electrons_gained_in_r²SCAN": 0.05, "in_the_perfect_film_in_r²SCAN": {"C_Q_MHz": 11.6, "η": 0.71}, "C_Q_MHz": {"r²SCAN": -9.1, "LAK": -9.8, "HSE06": -9.4}, "η": {"r²SCAN": 0.9, "LAK": 0.9, "HSE06": 0.93}}], "other_atoms_within_4_Å": {"columns": "the atom (and its neighbours), its distance from the defect in Å, C_Q in MHz in the perfect film in r²SCAN, the same here in r²SCAN, LAK and HSE06, and η here in r²SCAN", "rows": ["Zn 54 (3 O, was 4 O) 1.70 -13.0 21.1 20.9 21.0 0.66", "O 75 (Ga2Zn) 2.76 5.12 5.14 4.71 5.36 0.48", "O 82 (Zn4) 2.81 -1.66 1.64 1.56 1.71 0.49", "O 88 (Ga2Zn) 2.91 5.49 5.49 5.08 5.74 0.56", "O 97 (GaZn3) 2.95 2.19 -3.21 -3.12 -3.27 0.60", "O 95 (GaZn3) 2.98 -2.20 -1.94 -1.79 -2.05 0.97", "O 119 (GaZn3) 2.99 -2.02 -1.80 -1.74 -1.86 0.90", "O 127 (Zn4) 3.01 -2.76 -2.11 -1.96 -2.22 0.26", "O 143 (Zn4) 3.03 1.90 2.11 2.01 2.14 0.83", "Zn 70 (4 O) 3.28 27.5 22.6 23.0 22.7 0.51", "Zn 43 (4 O) 3.38 13.4 15.4 15.5 15.6 0.54", "O 79 (GaZn2) 3.39 3.86 3.52 3.12 3.73 0.76", "Zn 62 (4 O) 3.62 21.4 23.0 23.3 23.4 0.57", "Zn 22 (4 O) 3.64 20.6 21.5 22.0 21.9 0.52", "Zn 58 (4 O) 3.73 -24.1 -23.5 -23.7 -24.4 0.70", "Ga 2 (4 O) 3.91 -20.4 -19.9 -20.0 -20.9 0.57"]}, "run_times": ["r²SCAN ground state, with core levels and field gradients, in VASP, 2 runs (149 to 150 atoms): 291 to 493 s each on 16 vCPUs (AMD EPYC, Intel Xeon).", "LAK ground state, with core levels and field gradients, in VASP (149 atoms): 633 s on 16 vCPUs (AMD EPYC).", "HSE06 ground state, with core levels and field gradients, in VASP (149 atoms): 2,056 s on 16 vCPUs (Intel Xeon)."]}